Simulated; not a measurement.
{"formula": "Y3RuIn3Sn2", "space_group": "P-62m", "property": "Mössbauer parameters", "of": {"nucleus": "119Sn"}, "method": {"name": "r²SCAN", "program": "dft", "known_error": "In our tests its isomer shifts missed 27 measured ones by 0.12 mm/s on average, and its splittings were typically a quarter off, and too large for tin(II)."}, "notes": ["The parameters are for atoms at rest. Velocities are for the γ ray of 23.87 keV. The splitting has the sign of eQVzz, for the excited level's tabulated quadrupole moment Q of −132 mb (Stone, IAEA, INDC(NDS)-0833, 2021).", "The isomer shift is against CaSnO₃ or SnO₂, from the density at the nucleus by a straight line that is fitted to the measured shifts of 27 sites. How well it ranks similar crystals hasn't been tested.", "Spin–orbit coupling is left out, which can move the gradients at and beside In and Sn. In our tests it moved some heavy elements' by next to nothing, and Bi's in Bi₂Se₃ by over half."], "values": {"sites": {"Sn": {"isomer_shift_mm_per_s": 1.79, "quadrupole_splitting_mm_per_s": 1.03, "Vzz_1e21_V_per_m2": -12.4, "asymmetry": 0, "Vzz_axis": "along c"}}}, "structure": {"cell": {"a": 7.553, "c": 4.423}, "sites": [["Y", "3f", 0.3893, 0, 0], ["Ru", "1a", 0, 0, 0], ["In", "3g", 0.7678, 0, 0.5], ["Sn", "2d", "1/3", "2/3", 0.5]], "relaxed_in": "r²SCAN", "starting_structure": "a calculated one from the Alexandria database"}, "ground_state": {"method": "r²SCAN", "program": "dft", "energy_above_hull_meV_per_atom": 0, "magnetic_order": "none"}, "notes_on_the_results": {"notes": ["By Löwdin's projections, Sn's valence shell holds 1.27 s and 3.14 p electrons, of which the p orbital along the axis of Vzz holds 1.18 electrons, and the two across it 0.98 each on average. These counts move charge from anions to cations, so they compare only between sites with like neighbours, and to about 0.03 electron. In our tests such counts followed large changes of a gradient, but not always those of about 10%. In a few test crystals an s electron was worth about +3.6 mm/s of shift, and a p electron −0.4."]}, "run_times": {"this_property": ["r²SCAN single point with electric field gradients (9 atoms, 2,299 k-points): 21 s on 16 vCPUs (AMD EPYC).", "r²SCAN single point with electric field gradients (9 atoms, 1,215 k-points): 46 s on 4 vCPUs (AMD EPYC).", "r²SCAN single point (9 atoms, 539 k-points): 36 s on 4 vCPUs (AMD EPYC).", "Together these used 11 vCPU-minutes."]}}